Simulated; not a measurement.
{"formula": "AgCd2AlS4", "space_group": "I-42m", "property": "elastic stiffness", "method": {"name": "r²SCAN, from the stresses under strains of about 1% with the atoms relaxed, at 0 K", "program": "dft", "known_error": "In our tests of r²SCAN on semiconductors and insulators without moments, the bulk modulus was typically 6% from the measured one (167 crystals), and the shear modulus 4%, mostly too high (57)."}, "notes": ["The constants are the independent ones, in Voigt's notation, with x along a and y in the plane of a and b.", "The first three moduli are a polycrystal's, as Hill's means of Reuss's and Voigt's bounds, and they give the sound speeds and the Debye temperature. The hydrostatic bulk modulus is a single crystal's, in the limit of zero pressure. The minimum conductivity is Cahill's estimate of what vibrations alone would carry in the same solid fully disordered, at high temperature, and isn't the crystal's.", "An elastically stable crystal can still have unstable vibrations.", "The remaining notes are on the crystal's structure and ground state.", "r²SCAN puts Cu's and Ag's filled d levels too high, so such a compound's gap is typically 0.6 to 1.1 eV too narrow, and can close."], "structure": {"cell": {"a": 5.821, "c": 10.988}, "sites": [["Ag", "2a", 0, 0, 0], ["Cd", "4d", 0, 0.5, 0.25], ["Al", "2b", 0, 0, 0.5], ["S", "8i", 0.227, 0.227, 0.3843]], "relaxed_in": "r²SCAN", "starting_structure": "a calculated one, made by putting other elements into a structure from the Materials Project or the Crystallography Open Database and relaxing it with the learned potential PET-OMat"}, "values": {"bulk_modulus_GPa": 64.3, "shear_modulus_GPa": 18.9, "young_modulus_GPa": 51.5, "poisson_ratio": 0.37, "elastically_stable": true, "elastic_constants_GPa": {"C11": 81.4, "C12": 56.9, "C13": 57.0, "C33": 74.9, "C44": 26.5, "C66": 27.9}, "density_g_per_cm3": 4.35, "hydrostatic_bulk_modulus_GPa": 64.2, "bulk_modulus_bounds_GPa": [64.2, 64.4], "shear_modulus_bounds_GPa": [17.1, 20.6], "universal_anisotropy_index": 1.0, "bulk_over_shear_modulus": 3.41, "young_moduli_along_x_y_z_GPa": [33.2, 33.2, 27.9], "linear_compressibilities_along_x_y_z_per_TPa": [4.64, 4.64, 6.29], "longitudinal_sound_speed_km_per_s": 4.53, "transverse_sound_speed_km_per_s": 2.08, "mean_sound_speed_km_per_s": 2.35, "debye_temperature_K": 245, "minimum_lattice_thermal_conductivity_W_per_m_K": 0.59}, "ground_state": {"method": "r²SCAN", "program": "dft", "energy_above_hull_meV_per_atom": 0, "magnetic_order": "none"}, "run_times": {"this_property": ["r²SCAN relaxation in a fixed cell for the elastic constants, 2 runs (8 atoms, 5×5×5 k-mesh, 5 steps): 22 to 34 s each on 16 vCPUs.", "r²SCAN relaxation in a fixed cell for the elastic constants, 3 runs (8 atoms, 5×5×5 k-mesh): from 19 s (2 steps) to 51 s (4 steps) on 4 vCPUs, summing to 1.8 min.", "Together these used 22 vCPU-minutes."]}}